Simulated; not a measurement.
{"formula": "Sc2S3", "space_group": "C2/m", "property": "point defect", "of": {"defect": "P on S's site", "site": ["S", "8j", 0.2487, 0.338, 0.7595]}, "method": {"name": "r²SCAN supercell at one k-point, searched from several starting structures in PBEsol, corrected for its size, and set against HSE06's band edges", "program": "VASP 6.6.1, with our DFT code for the band edges and the permittivity, and pydefect 0.10.1 for the correction", "known_error": "Twenty-four acceptors' levels were 0.26 eV from measured ones on average, and mostly too deep; formation energies were 0.5 eV off for Schottky and Frenkel pairs, nearly all in halides, and a like calculation of neutral oxygen vacancies was 0.8 eV off."}, "notes": ["Only the nearest neighbours are listed, so longer bonds may be left out.", "The remaining notes are on the crystal's structure and ground state.", "The gap in r²SCAN is typically 20 to 30% too narrow, by our tests."], "caution": "Some of these results are doubtful; see the notes after them.", "values": {"host_band_gap_eV": 1.92, "stable_charges": null, "transition_levels": [{"charges": "+3/+1", "above_valence_band_eV": null, "below_conduction_band_eV": null}, {"charges": "+1/0", "above_valence_band_eV": null, "below_conduction_band_eV": null}, {"charges": "0/-1", "above_valence_band_eV": 0.74, "below_conduction_band_eV": 1.17}], "formation_energy_with_fermi_level_at_valence_band_top_eV": {"+3": 0.17, "+2": 0.79, "+1": null, "0": 1.73, "-1": 2.47}, "formation_energy_with_fermi_level_in_mid_gap_eV": null, "growth_for_these_energies": {"favours_the_defect": "most", "chemical_potentials_from_elements_at_0_K_eV": {"P": 0.0, "S": -1.39}, "in_equilibrium_with": ["elemental P", "solid Sc₆P₅S from Alexandria"]}, "unpaired_electrons": {"+3": 0, "+1": 0, "0": 1, "-1": 0}, "capture_of_a_carrier": {"charge_before": 0, "captures": "electron", "zero_phonon_line_eV": 1.18, "relaxation_energy_eV": 0.49, "mean_phonon_energy_meV": 34, "huang_rhys_factor": 14.3, "classical_barrier_to_nonradiative_capture_eV": 0.24, "emission_peak_if_radiative_eV": 0.68, "emission_width_at_300_K_eV": 0.4}}, "structure": {"cell": {"a": 6.404, "b": 11.076, "c": 6.37, "beta": 109.55}, "sites": [["Sc", "2a", 0, 0, 0], ["Sc", "2d", 0, 0.5, 0.5], ["Sc", "4g", 0, 0.3328, 0], ["S", "4i", 0.2622, 0, 0.7556], ["S", "8j", 0.2487, 0.338, 0.7595]], "relaxed_in": "r²SCAN", "starting_structure": "a calculated one from the Materials Project"}, "ground_state": {"method": "r²SCAN", "program": "our DFT code", "energy_above_hull_meV_per_atom": 0, "magnetic_order": "none"}, "notes_on_the_results": {"notes": ["Charges from +3 to −1 were calculated, in a supercell of 50 atoms whose images lie 10.4 Å apart. There, at one mean-value k-point, away from Γ, VASP relaxed 20 defect structures with PBEsol, and then, with r²SCAN, the best at each charge that the defect held. A relaxation stops, often at its first step in the second functional, once it is predicted to gain under 4 meV more in the first or 8 meV in the second, and that gain is counted. One that runs out of steps may have up to 50 meV left. The size correction (after Kumagai and Oba) uses a static permittivity of 20 to 22 by axis. Of two sites it is on the one that is lowest at a charge of −1, by 0.09 eV in PBEsol. Its other charges were started only there, and on another site its levels may differ.", "Aligned by the mean electrostatic potential, HSE06's valence-band top lies 0.30 eV below r²SCAN's, and its conduction-band bottom 0.29 eV above r²SCAN's, whose gap is 1.33 eV with the supercell's settings. Unless it is said below, a deep level stays put while those edges move, so its depth changes by that edge's shift.", "At a charge of −1, it has 4 Sc at 2.52 to 2.56 Å, where S had 4 Sc at 2.55 to 2.62 Å. At a charge of 0, with one unpaired electron and 56% of the atoms' spin on one P, it has 4 Sc at 2.62 to 2.68 Å, where S had 4 Sc at 2.55 to 2.62 Å. At a charge of +3, it has 2 S at 2.14 Å and 2 Sc at 2.50 to 2.72 Å, where S had 4 Sc at 2.55 to 2.62 Å (of which 2 Sc are now 3.72 to 4.03 Å away), and lies 1.8 Å off the site, and one Sc atom has moved 1.1 Å away from the defect's site.", "At a charge of +1 it or the atoms near it can rearrange, but the best such structure that was found misses being stable by 0.11 eV where it comes nearest: it has 1 S at 2.25 Å and 3 Sc at 2.53 to 2.72 Å, where S had 4 Sc at 2.55 to 2.62 Å (of which 1 Sc is now 3.22 Å away), and lies 0.6 Å off the site, and one S atom has moved 0.7 Å towards the defect's site.", "At a charge of 0 the defect can capture an electron from the conduction-band bottom, which frees 1.18 eV. The atoms then move, by 1.9 amu^½ Å in mass-weighted distance, and give 0.49 eV to phonons, so the emission peaks at 0.68 eV. Of that relaxation, 0.16 eV is the correction for the cell's size, mostly for the ions' polarisation beyond it. The motion and its forces are only those within the cell. By the forces that set off that motion, the phonons' mean energy is 34 meV, and so the Huang–Rhys factor is 14. That makes the band 0.31 eV wide at half its height in the cold, and 0.40 eV at 300 K. The two states' parabolas cross 0.24 eV up, which is the classical barrier to capture without light. Any error in HSE06's gap passes into these energies. Stiff modes rule the phonons' mean energy, so the Huang–Rhys factor is a lower bound. In our tests in GaN, this method's emission peaks were 0.15 to 0.9 eV too low.", "The closed shell at a charge of +1 came out unstable beside a stable open one, from whose structure it wasn't started. So a lower form or spin of it may have been missed, and its energy and levels aren't settled. That charge may be the lowest in mid-gap, so the energy there isn't settled.", "These numbers aren't settled, and are only for information. The charges that came out stable are +3, 0 and −1. With the Fermi level at the valence-band top, the formation energy came out at 1.32 eV at a charge of +1. Counted from the valence-band top, the runs put the level (+3/0) at 0.52 eV. In mid-gap the formation energy came out at 1.51 eV.", "Another form of this crystal is 4 meV per atom lower, so this one may be unstable to a distortion that this supercell can't hold."]}, "run_times": {"this_property": ["Our DFT code, r²SCAN single point (10 atoms, 36 k-points): 8 s on 4 vCPUs (AMD EPYC).", "Our DFT code, HSE06 single point with band energies (10 atoms, 80 k-points, bands at 2 k-points): 86 s on 16 vCPUs (AMD EPYC).", "Our DFT code, r²SCAN single point with band energies (10 atoms, 100 k-points, bands at 4 k-points): 8 s on 4 vCPUs (AMD EPYC).", "Our DFT code, r²SCAN DFPT Γ-point phonons, permittivity and Born charges with their ground state (10 atoms, 80 k-points, further k-points of its own for the field's response): 44 s on 16 vCPUs (AMD EPYC).", "pydefect, finite-size charge corrections, 31 runs: 2 to 4 s each on 4 vCPUs, summing to 76 s.", "Its runs, timed or not, include those on the perfect crystal, and any on an element, but not those behind its hull of competing phases."]}}